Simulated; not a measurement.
{"material": "amorphous Al₀.₅Mg₀.₅O₀.₉₁N₀.₂₃ on 4H-SiC", "family": "amorphous insulators on GaN and silicon carbide", "design": {"channel": "4H-SiC", "host": "Al", "guest": "Mg", "share": 0.5, "nitrogen": 0.2}, "what": "one periodic stack of amorphous Al₀.₅Mg₀.₅O₀.₉₁N₀.₂₃ and 4H-SiC(0001), with two interfaces", "formula": "Al29Mg29C120H24N15O62Si120", "method": "Quenched from the melt with the learned potential PET-MAD, and partly relaxed in r²SCAN with the channel's inner planes held. The barriers use this stack's line-up, HSE06 edges for the channel, and dielectric-dependent PBE0 edges for the vibrating glass. The channel is two mirrored halves, whose backs are capped with hydrogen and face each other across a gap.", "check_against_measurements": {"summary": "Barriers for holes were compared with 18 photoemission values from three groups, mostly of simple oxides on GaN. A change of insulator within one group's values was 0.63 eV off, against 1.03 eV for predicting no change, but among the metal oxides alone it was hardly better than predicting no change. Barriers for electrons failed the same check (1.6 eV off, no better than no change), and oxynitrides, the interface's own dipole and the other properties are unchecked.", "properties": {"barrier for holes": {"bar": "missed, with an error in a change of 0.63 eV, where 0.5 was allowed and predicting no change gives 1.03", "least_change_taken_as_resolved": "0.65 eV"}}, "failed": {"barrier for electrons": "an error in a change of 1.63 eV, against a bar of 0.50 and 1.60 for predicting no change"}}, "known_limit": "Against 12 measured cases on GaN and SiC, ten of this method's conduction edges were within about 0.8 eV, as often high as low. MgO's was about 3 eV too low, and that of an oxide of Al and Ti 1.5 eV too high. So a change in the barrier for electrons between insulators was no better than predicting none.", "caveats": ["By our own rule, a cell is partly crystallised if its cations' strongest Bragg peak is over half a perfect crystal's. Glassy ones have 0.15 to 0.4 of it, and some lie between.", "The hybrid's gaps of these glasses can miss those of real films by about 2 eV either way. Silica's is 9.9 eV against a measured 8.9 (Afanas'ev and Stesmans, 2000), and MgO's barriers on GaN are 2.3 eV for holes and 0.1 for electrons, against a measured 1.2 and 2.8 (Supardan and colleagues, 2019)."], "why_null": "On GaN, this method put the conduction edge about 3 eV too low for MgO, and 1.5 eV too high for an oxide of Al and Ti, so it gives no barrier for electrons for insulators like those.", "against_photoemission": "This very pair wasn't compared. In the check's Al₂O₃ on 4H-SiC, the insulator's conduction edge over the channel's valence edge is 0.82 eV below one group's measured value, and the barrier for holes is 0.71 eV above one group's measured value. In the check's Al₂Hf₂O₇ on 4H-SiC, the insulator's conduction edge over the channel's valence edge is 0.24 eV below one group's measured value, and the barrier for holes is 1.01 eV above one group's measured value. Nitrogen moves the valence edge, and this design may miss by another amount.", "quench_ps": 13.8, "partly_crystallised": false, "strongest_bragg_peak_of_the_cations": 0.185, "barriers_ev": {"electrons": null, "holes": 1.326}, "r2scan_gap_at_one_k_point_ev": 1.118, "largest_force_left_ev_angstrom": 0.415, "structure_from_learned_potential": {"lattice_angstrom": [[9.228, 5.328, 0.0], [-9.228, 5.328, 0.0], [0.0, 0.0, 45.924]], "sites_fractional": [["Si", 0.9949, 0.4977, 0.5962], ["Si", 0.163, 0.8319, 0.5969], ["Si", 0.9986, 0.0024, 0.5982], ["Si", 0.164, 0.3362, 0.5964], ["Si", 0.3277, 0.6618, 0.5965], ["Si", 0.3264, 0.1662, 0.5994], ["Si", 0.4997, 0.5012, 0.5976], ["Si", 0.662, 0.8343, 0.5926], ["Si", 0.4973, 0.9969, 0.5982], ["Si", 0.6644, 0.3305, 0.5981], ["Si", 0.8291, 0.6711, 0.6011], ["Si", 0.8295, 0.1653, 0.5977], ["C", 0.1628, 0.6647, 0.583], ["C", 0.3311, 0.0004, 0.5846], ["C", 0.1633, 0.1688, 0.5835], ["C", 0.3323, 0.4989, 0.5835], ["C", 0.4919, 0.8305, 0.5821], ["C", 0.4971, 0.3325, 0.5847], ["C", 0.6645, 0.6656, 0.5829], ["C", 0.8332, 0.0019, 0.5829], ["C", 0.6633, 0.1643, 0.5836], ["C", 0.83, 0.502, 0.5848], ["C", 0.997, 0.834, 0.5846], ["C", 0.9966, 0.3326, 0.5832], ["Si", 0.166, 0.6666, 0.5418], ["Si", 0.3332, 0.0005, 0.5427], ["Si", 0.1662, 0.167, 0.5423], ["Si", 0.3335, 0.4997, 0.5419], ["Si", 0.4978, 0.8328, 0.5415], ["Si", 0.4994, 0.333, 0.5428], ["Si", 0.6669, 0.6656, 0.542], ["Si", 0.8343, 0.0011, 0.5418], ["Si", 0.6658, 0.1661, 0.5424], ["Si", 0.8326, 0.5009, 0.5428], ["Si", 0.999, 0.8332, 0.5428], ["Si", 0.9991, 0.3328, 0.5419], ["C", 0.1667, 0.5, 0.5283], ["C", 0.3333, 0.8333, 0.5283], ["C", 0.1667, 1.0, 0.5283], ["C", 0.3333, 0.3333, 0.5283], ["C", 0.5, 0.6667, 0.5283], ["C", 0.5, 0.1667, 0.5283], ["C", 0.6667, 0.5, 0.5283], ["C", 0.8333, 0.8333, 0.5283], ["C", 0.6667, 1.0, 0.5283], ["C", 0.8333, 0.3333, 0.5283], ["C", 0.0, 0.6667, 0.5283], ["C", 0.0, 0.1667, 0.5283], ["Si", 0.1667, 0.5, 0.4871], ["Si", 0.3333, 0.8333, 0.4871], ["Si", 0.1667, 1.0, 0.4871], ["Si", 0.3333, 0.3333, 0.4871], ["Si", 0.5, 0.6667, 0.4871], ["Si", 0.5, 0.1667, 0.4871], ["Si", 0.6667, 0.5, 0.4871], ["Si", 0.8333, 0.8333, 0.4871], ["Si", 0.6667, 1.0, 0.4871], ["Si", 0.8333, 0.3333, 0.4871], ["Si", 0.0, 0.6667, 0.4871], ["Si", 0.0, 0.1667, 0.4871], ["C", 0.1667, 0.6667, 0.4733], ["C", 0.3333, 0.0, 0.4733], ["C", 0.1667, 0.1667, 0.4733], ["C", 0.3333, 0.5, 0.4733], ["C", 0.5, 0.8333, 0.4733], ["C", 0.5, 0.3333, 0.4733], ["C", 0.6667, 0.6667, 0.4733], ["C", 0.8333, 0.0, 0.4733], ["C", 0.6667, 0.1667, 0.4733], ["C", 0.8333, 0.5, 0.4733], ["C", 0.0, 0.8333, 0.4733], ["C", 0.0, 0.3333, 0.4733], ["Si", 0.1667, 0.6667, 0.4322], ["Si", 0.3333, 0.0, 0.4322], ["Si", 0.1667, 0.1667, 0.4322], ["Si", 0.3333, 0.5, 0.4322], ["Si", 0.5, 0.8333, 0.4322], ["Si", 0.5, 0.3333, 0.4322], ["Si", 0.6667, 0.6667, 0.4322], ["Si", 0.8333, 0.0, 0.4322], ["Si", 0.6667, 0.1667, 0.4322], ["Si", 0.8333, 0.5, 0.4322], ["Si", 0.0, 0.8333, 0.4322], ["Si", 0.0, 0.3333, 0.4322], ["C", 1.0, 0.5, 0.4187], ["C", 0.1667, 0.8333, 0.4187], ["C", 0.0, 0.0, 0.4187], ["C", 0.1667, 0.3333, 0.4187], ["C", 0.3333, 0.6667, 0.4187], ["C", 0.3333, 0.1667, 0.4187], ["C", 0.5, 0.5, 0.4187], ["C", 0.6667, 0.8333, 0.4187], ["C", 0.5, 1.0, 0.4187], ["C", 0.6667, 0.3333, 0.4187], ["C", 0.8333, 0.6667, 0.4187], ["C", 0.8333, 0.1667, 0.4187], ["Si", 1.0, 0.5, 0.3774], ["Si", 0.1667, 0.8333, 0.3774], ["Si", 0.0, 0.0, 0.3774], ["Si", 0.1667, 0.3333, 0.3774], ["Si", 0.3333, 0.6667, 0.3774], ["Si", 0.3333, 0.1667, 0.3774], ["Si", 0.5, 0.5, 0.3774], ["Si", 0.6667, 0.8333, 0.3774], ["Si", 0.5, 1.0, 0.3774], ["Si", 0.6667, 0.3333, 0.3774], ["Si", 0.8333, 0.6667, 0.3774], ["Si", 0.8333, 0.1667, 0.3774], ["C", 0.1667, 0.6667, 0.3637], ["C", 0.3333, 0.0, 0.3637], ["C", 0.1667, 0.1667, 0.3637], ["C", 0.3333, 0.5, 0.3637], ["C", 0.5, 0.8333, 0.3637], ["C", 0.5, 0.3333, 0.3637], ["C", 0.6667, 0.6667, 0.3637], ["C", 0.8333, 0.0, 0.3637], ["C", 0.6667, 0.1667, 0.3637], ["C", 0.8333, 0.5, 0.3637], ["C", 0.0, 0.8333, 0.3637], ["C", 0.0, 0.3333, 0.3637], ["H", 0.1667, 0.6667, 0.3404], ["H", 0.3333, 0.0, 0.3404], ["H", 0.1667, 0.1667, 0.3404], ["H", 0.3333, 0.5, 0.3404], ["H", 0.5, 0.8333, 0.3404], ["H", 0.5, 0.3333, 0.3404], ["H", 0.6667, 0.6667, 0.3404], ["H", 0.8333, 0.0, 0.3404], ["H", 0.6667, 0.1667, 0.3404], ["H", 0.8333, 0.5, 0.3404], ["H", 0.0, 0.8333, 0.3404], ["H", 0.0, 0.3333, 0.3404], ["Si", 0.0027, 0.5017, 0.0012], ["Si", 0.1741, 0.8402, 0.0009], ["Si", 0.0041, 0.009, 0.9997], ["Si", 0.1697, 0.3352, 0.9994], ["Si", 0.3358, 0.6684, 0.0011], ["Si", 0.3379, 0.1687, 0.0002], ["Si", 0.511, 0.5024, 0.9979], ["Si", 0.6707, 0.836, 0.002], ["Si", 0.5018, 0.0011, 0.0012], ["Si", 0.6705, 0.3361, 0.0015], ["Si", 0.8382, 0.6715, 0.0013], ["Si", 0.8386, 0.1713, 0.0011], ["C", 0.17, 0.6702, 0.0139], ["C", 0.3378, 0.0029, 0.0147], ["C", 0.1712, 0.1699, 0.0135], ["C", 0.34, 0.5025, 0.0116], ["C", 0.5022, 0.8347, 0.0141], ["C", 0.503, 0.3353, 0.0138], ["C", 0.6708, 0.6695, 0.0143], ["C", 0.8364, 0.0033, 0.0143], ["C", 0.6687, 0.1674, 0.0135], ["C", 0.8373, 0.5039, 0.0145], ["C", 0.0058, 0.8401, 0.0126], ["C", 0.0044, 0.3371, 0.0145], ["Si", 0.1672, 0.6672, 0.0553], ["Si", 0.334, 0.0005, 0.0554], ["Si", 0.1672, 0.1672, 0.0547], ["Si", 0.3347, 0.5001, 0.0542], ["Si", 0.5001, 0.8334, 0.0554], ["Si", 0.5002, 0.3339, 0.0548], ["Si", 0.6669, 0.6665, 0.0551], ["Si", 0.8342, 0.0007, 0.0553], ["Si", 0.6668, 0.1667, 0.0551], ["Si", 0.8338, 0.5006, 0.0554], ["Si", 0.0011, 0.8349, 0.0547], ["Si", 0.0008, 0.3339, 0.0552], ["C", 0.1667, 0.5, 0.0684], ["C", 0.3333, 0.8333, 0.0684], ["C", 0.1667, 1.0, 0.0684], ["C", 0.3333, 0.3333, 0.0684], ["C", 0.5, 0.6667, 0.0684], ["C", 0.5, 0.1667, 0.0684], ["C", 0.6667, 0.5, 0.0684], ["C", 0.8333, 0.8333, 0.0684], ["C", 0.6667, 1.0, 0.0684], ["C", 0.8333, 0.3333, 0.0684], ["C", 0.0, 0.6667, 0.0684], ["C", 0.0, 0.1667, 0.0684], ["Si", 0.1667, 0.5, 0.1097], ["Si", 0.3333, 0.8333, 0.1097], ["Si", 0.1667, 1.0, 0.1097], ["Si", 0.3333, 0.3333, 0.1097], ["Si", 0.5, 0.6667, 0.1097], ["Si", 0.5, 0.1667, 0.1097], ["Si", 0.6667, 0.5, 0.1097], ["Si", 0.8333, 0.8333, 0.1097], ["Si", 0.6667, 1.0, 0.1097], ["Si", 0.8333, 0.3333, 0.1097], ["Si", 0.0, 0.6667, 0.1097], ["Si", 0.0, 0.1667, 0.1097], ["C", 0.1667, 0.6667, 0.1234], ["C", 0.3333, 0.0, 0.1234], ["C", 0.1667, 0.1667, 0.1234], ["C", 0.3333, 0.5, 0.1234], ["C", 0.5, 0.8333, 0.1234], ["C", 0.5, 0.3333, 0.1234], ["C", 0.6667, 0.6667, 0.1234], ["C", 0.8333, 0.0, 0.1234], ["C", 0.6667, 0.1667, 0.1234], ["C", 0.8333, 0.5, 0.1234], ["C", 0.0, 0.8333, 0.1234], ["C", 0.0, 0.3333, 0.1234], ["Si", 0.1667, 0.6667, 0.1645], ["Si", 0.3333, 0.0, 0.1645], ["Si", 0.1667, 0.1667, 0.1645], ["Si", 0.3333, 0.5, 0.1645], ["Si", 0.5, 0.8333, 0.1645], ["Si", 0.5, 0.3333, 0.1645], ["Si", 0.6667, 0.6667, 0.1645], ["Si", 0.8333, 0.0, 0.1645], ["Si", 0.6667, 0.1667, 0.1645], ["Si", 0.8333, 0.5, 0.1645], ["Si", 0.0, 0.8333, 0.1645], ["Si", 0.0, 0.3333, 0.1645], ["C", 1.0, 0.5, 0.1781], ["C", 0.1667, 0.8333, 0.1781], ["C", 0.0, 0.0, 0.1781], ["C", 0.1667, 0.3333, 0.1781], ["C", 0.3333, 0.6667, 0.1781], ["C", 0.3333, 0.1667, 0.1781], ["C", 0.5, 0.5, 0.1781], ["C", 0.6667, 0.8333, 0.1781], ["C", 0.5, 1.0, 0.1781], ["C", 0.6667, 0.3333, 0.1781], ["C", 0.8333, 0.6667, 0.1781], ["C", 0.8333, 0.1667, 0.1781], ["Si", 1.0, 0.5, 0.2193], ["Si", 0.1667, 0.8333, 0.2193], ["Si", 0.0, 0.0, 0.2193], ["Si", 0.1667, 0.3333, 0.2193], ["Si", 0.3333, 0.6667, 0.2193], ["Si", 0.3333, 0.1667, 0.2193], ["Si", 0.5, 0.5, 0.2193], ["Si", 0.6667, 0.8333, 0.2193], ["Si", 0.5, 1.0, 0.2193], ["Si", 0.6667, 0.3333, 0.2193], ["Si", 0.8333, 0.6667, 0.2193], ["Si", 0.8333, 0.1667, 0.2193], ["C", 0.1667, 0.6667, 0.233], ["C", 0.3333, 0.0, 0.233], ["C", 0.1667, 0.1667, 0.233], ["C", 0.3333, 0.5, 0.233], ["C", 0.5, 0.8333, 0.233], ["C", 0.5, 0.3333, 0.233], ["C", 0.6667, 0.6667, 0.233], ["C", 0.8333, 0.0, 0.233], ["C", 0.6667, 0.1667, 0.233], ["C", 0.8333, 0.5, 0.233], ["C", 0.0, 0.8333, 0.233], ["C", 0.0, 0.3333, 0.233], ["H", 0.1667, 0.6667, 0.2563], ["H", 0.3333, 0.0, 0.2563], ["H", 0.1667, 0.1667, 0.2563], ["H", 0.3333, 0.5, 0.2563], ["H", 0.5, 0.8333, 0.2563], ["H", 0.5, 0.3333, 0.2563], ["H", 0.6667, 0.6667, 0.2563], ["H", 0.8333, 0.0, 0.2563], ["H", 0.6667, 0.1667, 0.2563], ["H", 0.8333, 0.5, 0.2563], ["H", 0.0, 0.8333, 0.2563], ["H", 0.0, 0.3333, 0.2563], ["O", 0.5336, 0.8352, 0.9128], ["O", 0.0158, 0.0234, 0.6341], ["O", 0.8518, 0.1827, 0.9657], ["O", 0.6623, 0.8367, 0.9659], ["Mg", 0.6081, 0.2406, 0.7641], ["Al", 0.951, 0.9044, 0.8741], ["Al", 0.1621, 0.6676, 0.9497], ["Al", 0.6577, 0.6939, 0.6463], ["O", 0.8461, 0.0206, 0.7957], ["N", 0.8344, 0.4996, 0.6902], ["N", 0.146, 0.151, 0.6894], ["Al", 0.6845, 0.6822, 0.8363], ["Mg", 0.7136, 0.0797, 0.7279], ["N", 0.1627, 0.6354, 0.6831], ["O", 0.9803, 0.7077, 0.7619], ["Mg", 0.5561, 0.7437, 0.7814], ["Al", 0.2256, 0.4243, 0.7959], ["Al", 0.3859, 0.8893, 0.8243], ["O", 0.3115, 0.7487, 0.8575], ["N", 0.9569, 0.2061, 0.9092], ["Mg", 0.752, 0.0082, 0.9037], ["O", 0.5549, 0.3001, 0.8036], ["O", 0.9444, 0.1449, 0.7327], ["Mg", 0.0235, 0.9776, 0.7169], ["O", 0.6353, 0.9889, 0.8662], ["Mg", 0.9838, 0.6485, 0.6543], ["O", 0.6525, 0.8324, 0.6277], ["O", 0.99, 0.0204, 0.9638], ["N", 0.3652, 0.0352, 0.8451], ["Mg", 0.8422, 0.2834, 0.8787], ["Al", 0.0053, 0.1885, 0.9455], ["O", 0.6846, 0.1573, 0.9119], ["O", 0.0617, 0.9191, 0.8011], ["O", 0.4964, 0.2556, 0.6915], ["N", 0.7157, 0.6924, 0.7953], ["O", 0.0114, 0.3509, 0.6827], ["Mg", 0.3277, 0.8135, 0.6525], ["N", 0.3101, 0.1712, 0.6365], ["O", 0.5131, 0.5161, 0.6345], ["Mg", 0.6456, 0.4224, 0.7142], ["O", 0.1602, 0.8189, 0.6331], ["O", 0.2813, 0.3059, 0.815], ["Al", 0.552, 0.0833, 0.8851], ["O", 0.0461, 0.3099, 0.7872], ["N", 0.5936, 0.5814, 0.7223], ["O", 0.3375, 0.9491, 0.6852], ["O", 0.0497, 0.8272, 0.6901], ["Mg", 0.7755, 0.666, 0.7527], ["O", 0.754, 0.1843, 0.7666], ["N", 0.8214, 0.874, 0.8438], ["O", 0.6872, 0.3494, 0.9662], ["O", 0.0138, 0.771, 0.8741], ["Mg", 0.4306, 0.3663, 0.7858], ["O", 0.6619, 0.7933, 0.6787], ["Mg", 0.9721, 0.3705, 0.8209], ["Mg", 0.3142, 0.1659, 0.718], ["Al", 0.7497, 0.0047, 0.833], ["O", 0.7375, 0.4536, 0.7575], ["O", 0.1956, 0.8435, 0.9641], ["N", 0.3752, 0.5373, 0.7716], ["O", 0.206, 0.41, 0.8746], ["O", 0.9159, 0.503, 0.803], ["Al", 0.9061, 0.1664, 0.7697], ["O", 0.3065, 0.6414, 0.6326], ["Mg", 0.1726, 0.974, 0.659], ["O", 0.1619, 0.3482, 0.6341], ["Mg", 0.9541, 0.6286, 0.838], ["Al", 0.3523, 0.0178, 0.945], ["Al", 0.5088, 0.8307, 0.9488], ["O", 0.3346, 0.6873, 0.9639], ["Al", 0.3065, 0.1187, 0.8775], ["O", 0.2453, 0.4188, 0.7194], ["O", 0.4981, 0.9757, 0.6338], ["O", 0.4284, 0.3121, 0.7469], ["Al", 0.1784, 0.5494, 0.8593], ["Mg", 0.5042, 0.7757, 0.8719], ["N", 0.9887, 0.4985, 0.8659], ["Mg", 0.5009, 0.3291, 0.6516], ["Mg", 0.8357, 0.7004, 0.6904], ["O", 0.5168, 0.0904, 0.7338], ["O", 0.6628, 0.3231, 0.6336], ["O", 0.3032, 0.8809, 0.7903], ["Mg", 0.8042, 0.3059, 0.6591], ["O", 0.7426, 0.5556, 0.8444], ["O", 0.6504, 0.2493, 0.8619], ["N", 0.8213, 0.6833, 0.6387], ["Al", 0.6485, 0.7692, 0.7164], ["Al", 0.9914, 0.4924, 0.7015], ["O", 0.9968, 0.49, 0.6328], ["N", 0.1239, 0.0892, 0.8693], ["Mg", 0.1828, 0.0904, 0.8242], ["Al", 0.5099, 0.2198, 0.8377], ["Al", 0.0829, 0.2652, 0.7066], ["O", 0.8241, 0.1633, 0.6332], ["O", 0.0188, 0.475, 0.7393], ["Al", 0.1908, 0.7976, 0.7037], ["O", 0.156, 0.3223, 0.9645], ["Al", 0.961, 0.6002, 0.8954], ["Al", 0.4133, 0.4669, 0.7361], ["O", 0.5846, 0.8571, 0.7415], ["O", 0.1343, 0.6817, 0.9138], ["Mg", 0.3628, 0.4219, 0.8518], ["O", 0.8483, 0.8858, 0.9055], ["Mg", 0.8075, 0.3081, 0.9384], ["N", 0.3665, 0.0304, 0.9055], ["N", 0.7859, 0.4942, 0.9142], ["Al", 0.509, 0.0982, 0.6947], ["O", 0.1825, 0.9992, 0.7429], ["O", 0.6752, 0.1086, 0.6865], ["O", 0.0145, 0.5148, 0.9654], ["Al", 0.1467, 0.8676, 0.7696], ["Al", 0.9279, 0.5238, 0.7639], ["Mg", 0.6789, 0.9863, 0.6538], ["O", 0.8327, 0.8276, 0.7255], ["Al", 0.7007, 0.5046, 0.9475], ["Al", 0.8792, 0.8772, 0.8038], ["O", 0.4433, 0.3022, 0.8663], ["Al", 0.1563, 0.191, 0.65], ["Mg", 0.2298, 0.8375, 0.8836], ["O", 0.2437, 0.7712, 0.7383], ["Mg", 0.2315, 0.5786, 0.7382], ["Mg", 0.4286, 0.9065, 0.7539], ["Mg", 0.6568, 0.4297, 0.8783], ["O", 0.5537, 0.892, 0.8142], ["Mg", 0.8391, 0.8395, 0.9446], ["Al", 0.148, 0.4988, 0.6538], ["O", 0.8337, 0.6732, 0.9653], ["O", 0.5203, 0.619, 0.8545], ["O", 0.4872, 0.9813, 0.9642], ["O", 0.5457, 0.5047, 0.9632], ["O", 0.3417, 0.149, 0.9652], ["O", 0.9073, 0.1917, 0.8477], ["Al", 0.0603, 0.2238, 0.8762], ["O", 0.1912, 0.5145, 0.8232], ["Mg", 0.7274, 0.4961, 0.8017]]}, "structure_after_r2scan": {"lattice_angstrom": [[9.228, 5.328, 0.0], [-9.228, 5.328, 0.0], [0.0, 0.0, 45.924]], "sites_fractional": [["Si", 0.9957, 0.4969, 0.5957], ["Si", 0.1639, 0.8314, 0.5962], ["Si", 0.9985, 0.0011, 0.5973], ["Si", 0.1641, 0.3353, 0.5958], ["Si", 0.3279, 0.6609, 0.5963], ["Si", 0.3267, 0.1652, 0.5987], ["Si", 0.4996, 0.4993, 0.597], ["Si", 0.6621, 0.8328, 0.5934], ["Si", 0.4967, 0.9957, 0.5975], ["Si", 0.6644, 0.3295, 0.5974], ["Si", 0.8313, 0.6685, 0.5998], ["Si", 0.8302, 0.1658, 0.5968], ["C", 0.1632, 0.6641, 0.5827], ["C", 0.3314, 0.9997, 0.584], ["C", 0.1633, 0.1681, 0.5829], ["C", 0.3326, 0.4982, 0.5832], ["C", 0.4932, 0.8294, 0.5822], ["C", 0.4975, 0.3315, 0.5841], ["C", 0.6649, 0.6652, 0.5828], ["C", 0.8321, 0.0002, 0.5829], ["C", 0.6631, 0.1634, 0.5831], ["C", 0.8306, 0.4999, 0.5841], ["C", 0.998, 0.8334, 0.5839], ["C", 0.9974, 0.3322, 0.5828], ["Si", 0.166, 0.6664, 0.5418], ["Si", 0.3333, 0.0004, 0.5426], ["Si", 0.1662, 0.167, 0.5421], ["Si", 0.3336, 0.4996, 0.5419], ["Si", 0.498, 0.8325, 0.5416], ["Si", 0.4994, 0.3328, 0.5426], ["Si", 0.6668, 0.6658, 0.542], ["Si", 0.8338, 0.0005, 0.5419], ["Si", 0.6656, 0.1658, 0.5422], ["Si", 0.8328, 0.5004, 0.5426], ["Si", 0.9993, 0.8332, 0.5425], ["Si", 0.9992, 0.3327, 0.5418], ["C", 0.1667, 0.5, 0.5283], ["C", 0.3333, 0.8333, 0.5283], ["C", 0.1667, 1.0, 0.5283], ["C", 0.3333, 0.3333, 0.5283], ["C", 0.5, 0.6667, 0.5283], ["C", 0.5, 0.1667, 0.5283], ["C", 0.6667, 0.5, 0.5283], ["C", 0.8333, 0.8333, 0.5283], ["C", 0.6667, 1.0, 0.5283], ["C", 0.8333, 0.3333, 0.5283], ["C", 0.0, 0.6667, 0.5283], ["C", 0.0, 0.1667, 0.5283], ["Si", 0.1667, 0.5, 0.4871], ["Si", 0.3333, 0.8333, 0.4871], ["Si", 0.1667, 1.0, 0.4871], ["Si", 0.3333, 0.3333, 0.4871], ["Si", 0.5, 0.6667, 0.4871], ["Si", 0.5, 0.1667, 0.4871], ["Si", 0.6667, 0.5, 0.4871], ["Si", 0.8333, 0.8333, 0.4871], ["Si", 0.6667, 1.0, 0.4871], ["Si", 0.8333, 0.3333, 0.4871], ["Si", 0.0, 0.6667, 0.4871], ["Si", 0.0, 0.1667, 0.4871], ["C", 0.1667, 0.6667, 0.4733], ["C", 0.3333, 0.0, 0.4733], ["C", 0.1667, 0.1667, 0.4733], ["C", 0.3333, 0.5, 0.4733], ["C", 0.5, 0.8333, 0.4733], ["C", 0.5, 0.3333, 0.4733], ["C", 0.6667, 0.6667, 0.4733], ["C", 0.8333, 0.0, 0.4733], ["C", 0.6667, 0.1667, 0.4733], ["C", 0.8333, 0.5, 0.4733], ["C", 0.0, 0.8333, 0.4733], ["C", 0.0, 0.3333, 0.4733], ["Si", 0.1667, 0.6667, 0.4322], ["Si", 0.3333, 0.0, 0.4322], ["Si", 0.1667, 0.1667, 0.4322], ["Si", 0.3333, 0.5, 0.4322], ["Si", 0.5, 0.8333, 0.4322], ["Si", 0.5, 0.3333, 0.4322], ["Si", 0.6667, 0.6667, 0.4322], ["Si", 0.8333, 0.0, 0.4322], ["Si", 0.6667, 0.1667, 0.4322], ["Si", 0.8333, 0.5, 0.4322], ["Si", 0.0, 0.8333, 0.4322], ["Si", 0.0, 0.3333, 0.4322], ["C", 1.0, 0.5, 0.4187], ["C", 0.1667, 0.8333, 0.4187], ["C", 0.0, 0.0, 0.4187], ["C", 0.1667, 0.3333, 0.4187], ["C", 0.3333, 0.6667, 0.4187], ["C", 0.3333, 0.1667, 0.4187], ["C", 0.5, 0.5, 0.4187], ["C", 0.6667, 0.8333, 0.4187], ["C", 0.5, 1.0, 0.4187], ["C", 0.6667, 0.3333, 0.4187], ["C", 0.8333, 0.6667, 0.4187], ["C", 0.8333, 0.1667, 0.4187], ["Si", 1.0, 0.5, 0.3774], ["Si", 0.1667, 0.8333, 0.3774], ["Si", 0.0, 0.0, 0.3774], ["Si", 0.1667, 0.3333, 0.3774], ["Si", 0.3333, 0.6667, 0.3774], ["Si", 0.3333, 0.1667, 0.3774], ["Si", 0.5, 0.5, 0.3774], ["Si", 0.6667, 0.8333, 0.3774], ["Si", 0.5, 1.0, 0.3774], ["Si", 0.6667, 0.3333, 0.3774], ["Si", 0.8333, 0.6667, 0.3774], ["Si", 0.8333, 0.1667, 0.3774], ["C", 0.1667, 0.6667, 0.3637], ["C", 0.3333, 0.0, 0.3637], ["C", 0.1667, 0.1667, 0.3637], ["C", 0.3333, 0.5, 0.3637], ["C", 0.5, 0.8333, 0.3637], ["C", 0.5, 0.3333, 0.3637], ["C", 0.6667, 0.6667, 0.3637], ["C", 0.8333, 0.0, 0.3637], ["C", 0.6667, 0.1667, 0.3637], ["C", 0.8333, 0.5, 0.3637], ["C", 0.0, 0.8333, 0.3637], ["C", 0.0, 0.3333, 0.3637], ["H", 0.1667, 0.6667, 0.3404], ["H", 0.3333, 0.0, 0.3404], ["H", 0.1667, 0.1667, 0.3404], ["H", 0.3333, 0.5, 0.3404], ["H", 0.5, 0.8333, 0.3404], ["H", 0.5, 0.3333, 0.3404], ["H", 0.6667, 0.6667, 0.3404], ["H", 0.8333, 0.0, 0.3404], ["H", 0.6667, 0.1667, 0.3404], ["H", 0.8333, 0.5, 0.3404], ["H", 0.0, 0.8333, 0.3404], ["H", 0.0, 0.3333, 0.3404], ["Si", 0.0011, 0.4992, 0.001], ["Si", 0.1722, 0.8373, 0.0005], ["Si", 0.0025, 0.0062, 0.9994], ["Si", 0.168, 0.3329, 0.9988], ["Si", 0.3346, 0.666, 0.0008], ["Si", 0.3361, 0.166, 0.9994], ["Si", 0.5097, 0.5, 0.9972], ["Si", 0.6698, 0.8345, 0.0013], ["Si", 0.5002, 0.9989, 0.0007], ["Si", 0.6682, 0.3329, 0.0012], ["Si", 0.8364, 0.668, 0.0007], ["Si", 0.8368, 0.1695, 0.0006], ["C", 0.169, 0.6682, 0.0138], ["C", 0.3362, 0.0005, 0.0143], ["C", 0.1701, 0.168, 0.0132], ["C", 0.3387, 0.5003, 0.0112], ["C", 0.5014, 0.8329, 0.0137], ["C", 0.5012, 0.3329, 0.0134], ["C", 0.6698, 0.668, 0.0138], ["C", 0.8352, 0.0017, 0.014], ["C", 0.6673, 0.1652, 0.0133], ["C", 0.8354, 0.5011, 0.0142], ["C", 0.0039, 0.8372, 0.0123], ["C", 0.0029, 0.3348, 0.0143], ["Si", 0.167, 0.6669, 0.0551], ["Si", 0.3338, 0.0002, 0.0551], ["Si", 0.1672, 0.1668, 0.0544], ["Si", 0.3345, 0.4996, 0.0539], ["Si", 0.5, 0.8331, 0.0551], ["Si", 0.4997, 0.3334, 0.0545], ["Si", 0.6667, 0.6663, 0.0548], ["Si", 0.8339, 0.0004, 0.055], ["Si", 0.6664, 0.1662, 0.0549], ["Si", 0.8335, 0.5002, 0.0551], ["Si", 0.0008, 0.8344, 0.0545], ["Si", 0.0005, 0.3334, 0.055], ["C", 0.1667, 0.5, 0.0684], ["C", 0.3333, 0.8333, 0.0684], ["C", 0.1667, 1.0, 0.0684], ["C", 0.3333, 0.3333, 0.0684], ["C", 0.5, 0.6667, 0.0684], ["C", 0.5, 0.1667, 0.0684], ["C", 0.6667, 0.5, 0.0684], ["C", 0.8333, 0.8333, 0.0684], ["C", 0.6667, 1.0, 0.0684], ["C", 0.8333, 0.3333, 0.0684], ["C", 0.0, 0.6667, 0.0684], ["C", 0.0, 0.1667, 0.0684], ["Si", 0.1667, 0.5, 0.1097], ["Si", 0.3333, 0.8333, 0.1097], ["Si", 0.1667, 1.0, 0.1097], ["Si", 0.3333, 0.3333, 0.1097], ["Si", 0.5, 0.6667, 0.1097], ["Si", 0.5, 0.1667, 0.1097], ["Si", 0.6667, 0.5, 0.1097], ["Si", 0.8333, 0.8333, 0.1097], ["Si", 0.6667, 1.0, 0.1097], ["Si", 0.8333, 0.3333, 0.1097], ["Si", 0.0, 0.6667, 0.1097], ["Si", 0.0, 0.1667, 0.1097], ["C", 0.1667, 0.6667, 0.1234], ["C", 0.3333, 0.0, 0.1234], ["C", 0.1667, 0.1667, 0.1234], ["C", 0.3333, 0.5, 0.1234], ["C", 0.5, 0.8333, 0.1234], ["C", 0.5, 0.3333, 0.1234], ["C", 0.6667, 0.6667, 0.1234], ["C", 0.8333, 0.0, 0.1234], ["C", 0.6667, 0.1667, 0.1234], ["C", 0.8333, 0.5, 0.1234], ["C", 0.0, 0.8333, 0.1234], ["C", 0.0, 0.3333, 0.1234], ["Si", 0.1667, 0.6667, 0.1645], ["Si", 0.3333, 0.0, 0.1645], ["Si", 0.1667, 0.1667, 0.1645], ["Si", 0.3333, 0.5, 0.1645], ["Si", 0.5, 0.8333, 0.1645], ["Si", 0.5, 0.3333, 0.1645], ["Si", 0.6667, 0.6667, 0.1645], ["Si", 0.8333, 0.0, 0.1645], ["Si", 0.6667, 0.1667, 0.1645], ["Si", 0.8333, 0.5, 0.1645], ["Si", 0.0, 0.8333, 0.1645], ["Si", 0.0, 0.3333, 0.1645], ["C", 1.0, 0.5, 0.1781], ["C", 0.1667, 0.8333, 0.1781], ["C", 0.0, 0.0, 0.1781], ["C", 0.1667, 0.3333, 0.1781], ["C", 0.3333, 0.6667, 0.1781], ["C", 0.3333, 0.1667, 0.1781], ["C", 0.5, 0.5, 0.1781], ["C", 0.6667, 0.8333, 0.1781], ["C", 0.5, 1.0, 0.1781], ["C", 0.6667, 0.3333, 0.1781], ["C", 0.8333, 0.6667, 0.1781], ["C", 0.8333, 0.1667, 0.1781], ["Si", 1.0, 0.5, 0.2193], ["Si", 0.1667, 0.8333, 0.2193], ["Si", 0.0, 0.0, 0.2193], ["Si", 0.1667, 0.3333, 0.2193], ["Si", 0.3333, 0.6667, 0.2193], ["Si", 0.3333, 0.1667, 0.2193], ["Si", 0.5, 0.5, 0.2193], ["Si", 0.6667, 0.8333, 0.2193], ["Si", 0.5, 1.0, 0.2193], ["Si", 0.6667, 0.3333, 0.2193], ["Si", 0.8333, 0.6667, 0.2193], ["Si", 0.8333, 0.1667, 0.2193], ["C", 0.1667, 0.6667, 0.233], ["C", 0.3333, 0.0, 0.233], ["C", 0.1667, 0.1667, 0.233], ["C", 0.3333, 0.5, 0.233], ["C", 0.5, 0.8333, 0.233], ["C", 0.5, 0.3333, 0.233], ["C", 0.6667, 0.6667, 0.233], ["C", 0.8333, 0.0, 0.233], ["C", 0.6667, 0.1667, 0.233], ["C", 0.8333, 0.5, 0.233], ["C", 0.0, 0.8333, 0.233], ["C", 0.0, 0.3333, 0.233], ["H", 0.1667, 0.6667, 0.2563], ["H", 0.3333, 0.0, 0.2563], ["H", 0.1667, 0.1667, 0.2563], ["H", 0.3333, 0.5, 0.2563], ["H", 0.5, 0.8333, 0.2563], ["H", 0.5, 0.3333, 0.2563], ["H", 0.6667, 0.6667, 0.2563], ["H", 0.8333, 0.0, 0.2563], ["H", 0.6667, 0.1667, 0.2563], ["H", 0.8333, 0.5, 0.2563], ["H", 0.0, 0.8333, 0.2563], ["H", 0.0, 0.3333, 0.2563], ["O", 0.5271, 0.8218, 0.9125], ["O", 0.0154, 0.0221, 0.6329], ["O", 0.8471, 0.1785, 0.9651], ["O", 0.6616, 0.8352, 0.965], ["Mg", 0.6237, 0.2256, 0.7645], ["Al", 0.9522, 0.8852, 0.8732], ["Al", 0.16, 0.6622, 0.9499], ["Al", 0.6626, 0.6858, 0.6452], ["O", 0.846, 0.0005, 0.7955], ["N", 0.8341, 0.4935, 0.6896], ["N", 0.1429, 0.1431, 0.6877], ["Al", 0.6843, 0.662, 0.836], ["Mg", 0.7142, 0.0634, 0.7276], ["N", 0.1593, 0.6372, 0.6821], ["O", 0.9816, 0.6966, 0.7656], ["Mg", 0.5531, 0.7237, 0.7807], ["Al", 0.2316, 0.4245, 0.7964], ["Al", 0.386, 0.8646, 0.8242], ["O", 0.3088, 0.7214, 0.8574], ["N", 0.9522, 0.1861, 0.9089], ["Mg", 0.7477, 0.988, 0.9036], ["O", 0.5467, 0.2634, 0.802], ["O", 0.9507, 0.1319, 0.7317], ["Mg", 0.0179, 0.9695, 0.7161], ["O", 0.6426, 0.9658, 0.8652], ["Mg", 0.9902, 0.6512, 0.6543], ["O", 0.6534, 0.8288, 0.6288], ["O", 0.9874, 0.0153, 0.9634], ["N", 0.393, 0.0076, 0.849], ["Mg", 0.8434, 0.2584, 0.8784], ["Al", 0.0009, 0.1825, 0.9459], ["O", 0.6762, 0.1354, 0.9097], ["O", 0.0673, 0.9411, 0.797], ["O", 0.4988, 0.2479, 0.6918], ["N", 0.7118, 0.6715, 0.7948], ["O", 0.0143, 0.3495, 0.6823], ["Mg", 0.3244, 0.8116, 0.6529], ["N", 0.3095, 0.1693, 0.6355], ["O", 0.5143, 0.5113, 0.6337], ["Mg", 0.648, 0.4148, 0.7141], ["O", 0.1624, 0.8204, 0.6322], ["O", 0.2824, 0.3077, 0.8161], ["Al", 0.5433, 0.0566, 0.8821], ["O", 0.056, 0.2704, 0.7895], ["N", 0.5877, 0.5631, 0.7259], ["O", 0.3367, 0.9495, 0.6855], ["O", 0.0457, 0.8219, 0.6884], ["Mg", 0.7724, 0.6473, 0.7531], ["O", 0.7665, 0.1714, 0.7663], ["N", 0.8263, 0.8528, 0.842], ["O", 0.6801, 0.3413, 0.9658], ["O", 0.0115, 0.749, 0.8729], ["Mg", 0.3862, 0.2772, 0.7866], ["O", 0.6756, 0.761, 0.6799], ["Mg", 0.9623, 0.3439, 0.82], ["Mg", 0.3078, 0.1536, 0.7151], ["Al", 0.7455, 0.9748, 0.8324], ["O", 0.7366, 0.4365, 0.7567], ["O", 0.1916, 0.8379, 0.9636], ["N", 0.3611, 0.54, 0.77], ["O", 0.2074, 0.3924, 0.8734], ["O", 0.899, 0.4702, 0.8028], ["Al", 0.9123, 0.1457, 0.7689], ["O", 0.3058, 0.6408, 0.6323], ["Mg", 0.169, 0.9719, 0.6582], ["O", 0.1617, 0.3467, 0.6334], ["Mg", 0.9419, 0.5943, 0.8383], ["Al", 0.3462, 0.0116, 0.9445], ["Al", 0.5063, 0.8276, 0.9485], ["O", 0.3334, 0.6838, 0.9636], ["Al", 0.3008, 0.0921, 0.8744], ["O", 0.2466, 0.4152, 0.7179], ["O", 0.4955, 0.9734, 0.633], ["O", 0.3938, 0.2872, 0.7469], ["Al", 0.1716, 0.5266, 0.8588], ["Mg", 0.501, 0.7526, 0.8728], ["N", 0.9825, 0.4738, 0.8667], ["Mg", 0.4995, 0.3224, 0.6516], ["Mg", 0.8331, 0.6947, 0.6892], ["O", 0.523, 0.0794, 0.7347], ["O", 0.6617, 0.3209, 0.6329], ["O", 0.3021, 0.8733, 0.7911], ["Mg", 0.8091, 0.3127, 0.6581], ["O", 0.733, 0.5284, 0.8432], ["O", 0.663, 0.232, 0.8592], ["N", 0.8255, 0.6779, 0.637], ["Al", 0.6483, 0.7496, 0.7176], ["Al", 0.9937, 0.4905, 0.7016], ["O", 0.998, 0.4891, 0.6322], ["N", 0.1209, 0.0725, 0.8674], ["Mg", 0.082, 0.1202, 0.8205], ["Al", 0.5151, 0.1929, 0.8371], ["Al", 0.0868, 0.2614, 0.7055], ["O", 0.8254, 0.1668, 0.6322], ["O", 0.0181, 0.4665, 0.7395], ["Al", 0.1893, 0.8021, 0.7052], ["O", 0.1524, 0.3193, 0.9639], ["Al", 0.9593, 0.5814, 0.8958], ["Al", 0.4044, 0.4547, 0.7385], ["O", 0.5877, 0.8464, 0.7406], ["O", 0.1325, 0.6664, 0.9137], ["Mg", 0.3707, 0.4031, 0.8531], ["O", 0.8451, 0.8661, 0.9042], ["Mg", 0.7835, 0.2859, 0.9374], ["N", 0.3578, 0.0133, 0.9052], ["N", 0.7804, 0.479, 0.9137], ["Al", 0.5106, 0.0905, 0.6958], ["O", 0.181, 0.9713, 0.7385], ["O", 0.6727, 0.0956, 0.6865], ["O", 0.0131, 0.5122, 0.9655], ["Al", 0.1461, 0.8655, 0.7706], ["Al", 0.927, 0.5118, 0.7648], ["Mg", 0.6778, 0.9932, 0.6514], ["O", 0.8336, 0.8132, 0.7273], ["Al", 0.6985, 0.4979, 0.947], ["Al", 0.8769, 0.8517, 0.8019], ["O", 0.4449, 0.2749, 0.8638], ["Al", 0.1558, 0.1887, 0.6488], ["Mg", 0.232, 0.8176, 0.8835], ["O", 0.2488, 0.7613, 0.7375], ["Mg", 0.2321, 0.5714, 0.7387], ["Mg", 0.4289, 0.8916, 0.7546], ["Mg", 0.6573, 0.4027, 0.8774], ["O", 0.5531, 0.8697, 0.8129], ["Mg", 0.8399, 0.8335, 0.9442], ["Al", 0.1485, 0.4987, 0.6537], ["O", 0.8324, 0.6669, 0.9646], ["O", 0.5213, 0.6022, 0.8542], ["O", 0.4853, 0.9783, 0.9636], ["O", 0.5444, 0.5018, 0.9625], ["O", 0.3382, 0.1451, 0.9645], ["O", 0.9216, 0.1693, 0.8459], ["Al", 0.0664, 0.2071, 0.8783], ["O", 0.1697, 0.5014, 0.8214], ["Mg", 0.7104, 0.4702, 0.8009]]}, "definitions": "The barrier for holes is the channel's valence edge less the insulator's, and that for electrons is the insulator's conduction edge less the channel's. By our own rule, the glass's valence edge passes over one filled level for every 20 anions, which in oxides usually puts it 0.2 to 0.7 eV under the highest, and with nitrogen can put it further. Its conduction edge passes over up to as many empty levels that are spread over fewer than ten atoms.", "run_times": ["r²SCAN and HSE06 on the channel's crystal (8 atoms): 8 s on 16 vCPUs (Intel Xeon).", "melt, quench and vibrations of the glass with PET-MAD, 6 runs (128 atoms): 2,380 to 2,779 s each on 4 vCPUs (AMD EPYC).", "r²SCAN relaxation of the glass in the DFT code, 6 runs (128 atoms): 133 to 356 s each on 16 vCPUs (AMD EPYC).", "levels of the glass in the DFT code, once with HSE06 and twice with dielectric-dependent PBE0, 6 runs (128 atoms): 205 to 365 s each on 16 vCPUs (AMD EPYC, Intel Xeon).", "melt and quench of the insulator on the channel with PET-MAD, 10 runs (303 atoms): 618 to 1,662 s each on 16 vCPUs (AMD EPYC, Intel Xeon).", "r²SCAN relaxation of the stack in the DFT code, 10 runs (399 atoms): 177 to 611 s each on 16 vCPUs (Intel Xeon)."]}